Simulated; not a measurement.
{"subject": "GaN with Sc on 2.78% of the Ga sites (1.2×10²¹ cm⁻³)", "series": ["Dopants on 2.78% of the Ga sites of GaN (1.2×10²¹ cm⁻³)", "Sc on Ga in GaN"], "host": {"name": "GaN", "space_group": "P6_3mc", "conventional_vectors_ang": {"a": [1.592, 2.757, 0.0], "b": [1.592, -2.757, 0.0], "c": [0.0, 0.0, -5.184]}, "about": "Its lattice was relaxed beforehand in our DFT code, with r²SCAN.", "conduction_edge_at": "Γ", "valence_edge_at": "Γ"}, "cell": {"about": "One neutral dopant in a periodic cell with the undoped lattice, so the dopants form an ordered array, all of them substitutional, with no pairs, clusters or compensating defects. It doesn't show whether so much can be dissolved, or how much of it would be active in a real sample. In particular, one neutral dopant can't form a negative DX centre by taking another's electron.", "formula": "Ga35N36Sc", "nearest_dopants_apart_ang": 9.6, "vectors_ang": [[4.776, -8.272, 0.0], [-4.776, -8.272, 0.0], [0.0, 0.0, -10.369]]}, "structure": {"method": "r²SCAN in VASP 6.6.1 (our patched build), on a k-mesh of 3×3×3, through Γ, with our own optimiser. PBEsol first relaxed 6 starts with no symmetry in a cell of 72 atoms: the dopant on its site, with its neighbours moved out or in, with a bond broken in either of two ways, and shaken. r²SCAN then relaxed the lowest few there, each with the symmetry that it nearly had, and the best once more with no symmetry and a bond stretched. A form with less symmetry is taken only if it's lower by about 0.03 eV. In r²SCAN, a dopant whose valence differs from the replaced atom's began with a moment, and unless one is given lost it, or was lower without it. A hybrid's own relaxation, which wasn't run, might trap a carrier that this leaves free.", "site": "Ga site, beside 4 N", "point_group": "3m", "keeps_the_site's_symmetry": true, "dopant's_move_ang": 0.03, "bonds_ang": ["N 2.050", "N 2.050", "N 2.050", "N 2.071"], "the_replaced_atom's_bonds_ang": ["N 1.946", "N 1.946", "N 1.946", "N 1.954"], "atoms_near_the_dopant_ang": ["Sc 0.000 0.000 0.000", "N 0.000 1.945 -0.648", "N -1.684 -0.972 -0.648", "N 1.684 -0.972 -0.648", "N 0.000 0.000 2.072", "N 0.000 0.000 -3.171", "Ga 0.000 1.867 -2.582", "Ga -1.617 -0.933 -2.582", "Ga 1.617 -0.933 -2.582", "Ga -1.607 -2.772 0.029", "Ga 1.598 2.778 0.029", "Ga 1.607 -2.772 0.029", "Ga 3.204 -0.005 0.029", "Ga -1.598 2.778 0.029", "Ga -3.204 -0.005 0.029", "Ga 0.000 1.845 2.651", "Ga -1.598 -0.923 2.651", "Ga 1.598 -0.923 2.651", "N 0.000 -3.675 -0.609", "N 3.183 1.838 -0.609", "N -3.183 1.838 -0.609", "N -1.592 -2.756 1.985", "N 1.590 2.757 1.985", "N 1.592 -2.756 1.985", "N 3.183 -0.001 1.985", "N -1.590 2.757 1.985", "N -3.183 -0.001 1.985"]}, "lattice_strain": {"method": "r²SCAN in VASP 6.6.1 (our patched build): the doped cell's stress, less the undoped cell's and corrected for the plane waves' cutoff and the forces left on its atoms, over the host's stiffness. This is the strain that would free the cell, to first order, averaged over the dopant's orientations. It includes the free carriers' own effect. The bands below are at the undoped lattice, and the gap's further change is the undoped host's under this strain, in r²SCAN.", "known_error": "Against measured lattices, for 17 dopants in Si, Ge, diamond, GaAs, GaSb and two oxides, the median error in the strain over the dopants' density was 0.25 Å³, or 9%, with every sign right, which passed our check. In those oxides, Nb's in SrTiO₃ was 1% too large, and Sn's in In₂O₃ 37% too small. It has no layered host.", "mean_linear_strain_percent": 0.232, "by_axis_percent": {"across c": 0.281, "along c": 0.133}, "linear_strain_over_the_dopants'_density_ang3": 1.9, "gap's_further_change_eV": -0.043}, "bands": {"method": "Each method is a self-consistent run in VASP 6.6.1 (our patched build) on the structure above, with a Gaussian smearing of 0.08 eV and no spin–orbit coupling. Our own script unfolds its orbitals by projecting them on the host's Bloch states. A doped cell's band edge is where most of the weight of the host's edge state has gone, so the dopant's own states may lie in the gap beyond it. Where the dopant splits degenerate states, an edge or valley is the mean of those that fold onto one k-point of the cell. Changes are from the same cell with no dopant, and an edge's own shift is against the mean potential at the cores of the host's atoms beyond the dopant's neighbours. A share on an atom is that of the weight within all the atoms' spheres. Carriers count as free where over half of their orbital (or 35%, if that gives a whole number of them) lies on the host's few states nearest the edge, or nearly all on its nearest dozen, and the edge itself holds some. Two filled orbitals that share one such state evenly count as one. The plane waves reach 430 eV, with the PAW files Ga_d_GW, N_GW and Sc_sv. The array folds host states near the conduction edge onto each other, and the dopant's self-consistent potential mixes them. The scattering potential is the root-mean-square matrix element between those that first become nearly level, about 1.21 eV from the edge and 0.61 Å⁻¹ apart, times the cell's volume. Where a second band is nearly level at the same wavevector, the mean includes the element with it too, which may be zero by symmetry. In the Born approximation the rate of scattering between them goes as its square. It isn't a mobility, and says nothing of scattering between other states. It's left out where the dopant mixes them strongly with further levels. Levels are from the doped cell's valence edge, and their ranges are over the k-points that were run. The dopant's own are the states with over a quarter of their weight on it, within the energies that were looked at.", "known_error": "For 11 isovalent dopants in tetrahedral hosts and In₂O₃, HSE06's change of gap, with the lattice free, always had the measured sign, and a median error of 0.02 eV, or 18% (15 to 34% in the meta-GGAs). It missed our check on the differences between one host's dopants. In our tests on F in ZnO and Al in Si, a cutoff of 620 eV with finer grids moved the meta-GGAs' change of gap, Fermi level and mass by at most 1%. For Al in 54 atoms of Si, a finer k-mesh moved HSE06's by 3%, 1% and under 1%. The array's shape matters. For 147 dopants in two shapes of cell, scaled to one concentration, r²SCAN's change of gap differed by a median of 0.012 eV (28% of it), and for one in ten by over 0.04 eV, or more than its own size. ", "HSE06, a screened hybrid": {"k_mesh": "2×2×2, shifted off Γ", "spin": "It was run without spin.", "outcome": "It gives no free carriers.", "undoped_gap_eV": 3.199, "gap_change_eV": 0.106, "conduction_edge": {"shift_eV": 0.054, "weight_kept_percent": 98, "on_the_dopant_percent": 0.4}, "valence_edge": {"shift_eV": -0.052, "weight_kept_percent": 97, "on_the_dopant_percent": 0.7}, "gap_between_the_cell's_filled_and_empty_bands_at_the_k_points_run_eV": 3.304, "conduction_band_at_the_level_that_one_electron_for_each_dopant_would_reach": {"slope_over_the_undoped_band's": 0.99, "with_only_the_seven_nearest_put_down_to_the_array": 0.99, "with_the_array's_own_slowing": 0.99, "weight_kept_percent": 98, "on_the_dopant_percent": 0.9, "mostly_in_its_shell": "d", "on_the_replaced_atom_when_undoped_percent": 1.0}, "scattering_potential_for_electrons_eV_ang3": 18.0, "dopant's_own_levels": [{"shell": "d", "lies": "in the conduction band", "mean_eV": 5.85, "filled_percent": 0, "on_the_dopant_percent": 53}], "energies_looked_at_eV": [-1.2, 6.8]}, "r²SCAN, a meta-GGA": {"k_mesh": "4×4×4, shifted off Γ", "spin": "It was run without spin.", "outcome": "It gives no free carriers.", "undoped_gap_eV": 2.327, "gap_change_eV": 0.109, "conduction_edge": {"shift_eV": 0.06, "weight_kept_percent": 98, "on_the_dopant_percent": 0.4}, "valence_edge": {"shift_eV": -0.05, "weight_kept_percent": 97, "on_the_dopant_percent": 0.8}, "gap_between_the_cell's_filled_and_empty_bands_at_the_k_points_run_eV": 2.435, "conduction_band_at_the_level_that_one_electron_for_each_dopant_would_reach": {"slope_over_the_undoped_band's": 0.99, "with_only_the_seven_nearest_put_down_to_the_array": 0.99, "with_the_array's_own_slowing": 0.99, "weight_kept_percent": 97, "on_the_dopant_percent": 1.1, "mostly_in_its_shell": "d", "on_the_replaced_atom_when_undoped_percent": 1.0}, "scattering_potential_for_electrons_eV_ang3": 22.0, "dopant's_own_levels": [{"shell": "d", "lies": "in the conduction band", "mean_eV": 4.88, "range_eV": [4.53, 5.82], "filled_percent": 0, "on_the_dopant_percent": 49}], "energies_looked_at_eV": [-1.2, 5.9]}, "TASK, a meta-GGA made for band gaps": {"k_mesh": "4×4×4, shifted off Γ", "spin": "It was run without spin.", "outcome": "It gives no free carriers.", "undoped_gap_eV": 2.987, "gap_change_eV": 0.115, "conduction_edge": {"shift_eV": 0.062, "weight_kept_percent": 98, "on_the_dopant_percent": 0.4}, "valence_edge": {"shift_eV": -0.053, "weight_kept_percent": 97, "on_the_dopant_percent": 0.8}, "gap_between_the_cell's_filled_and_empty_bands_at_the_k_points_run_eV": 3.101, "conduction_band_at_the_level_that_one_electron_for_each_dopant_would_reach": {"slope_over_the_undoped_band's": 0.99, "with_only_the_seven_nearest_put_down_to_the_array": 0.99, "with_the_array's_own_slowing": 0.98, "weight_kept_percent": 97, "on_the_dopant_percent": 1.1, "mostly_in_its_shell": "d", "on_the_replaced_atom_when_undoped_percent": 1.0}, "scattering_potential_for_electrons_eV_ang3": 25.0, "dopant's_own_levels": [{"shell": "d", "lies": "in the conduction band", "mean_eV": 5.51, "range_eV": [5.2, 5.93], "filled_percent": 0, "on_the_dopant_percent": 55}], "energies_looked_at_eV": [-1.2, 6.6]}, "LAK, a meta-GGA made for gaps and bonding": {"k_mesh": "4×4×4, shifted off Γ", "spin": "It was run without spin.", "outcome": "It gives no free carriers.", "undoped_gap_eV": 2.704, "gap_change_eV": 0.108, "conduction_edge": {"shift_eV": 0.057, "weight_kept_percent": 98, "on_the_dopant_percent": 0.4}, "valence_edge": {"shift_eV": -0.05, "weight_kept_percent": 97, "on_the_dopant_percent": 0.8}, "gap_between_the_cell's_filled_and_empty_bands_at_the_k_points_run_eV": 2.811, "conduction_band_at_the_level_that_one_electron_for_each_dopant_would_reach": {"slope_over_the_undoped_band's": 0.99, "with_only_the_seven_nearest_put_down_to_the_array": 0.99, "with_the_array's_own_slowing": 0.98, "weight_kept_percent": 97, "on_the_dopant_percent": 1.1, "mostly_in_its_shell": "d", "on_the_replaced_atom_when_undoped_percent": 1.0}, "scattering_potential_for_electrons_eV_ang3": 22.0, "dopant's_own_levels": [{"shell": "d", "lies": "in the conduction band", "mean_eV": 5.15, "range_eV": [4.84, 5.57], "filled_percent": 0, "on_the_dopant_percent": 54}], "energies_looked_at_eV": [-1.2, 6.3]}}, "run_times": ["PBEsol relaxation of a doped cell in VASP, 6 runs (72 atoms): 183 to 519 s each on 8 vCPUs (AMD EPYC).", "r²SCAN relaxation of a doped cell in VASP, 2 runs (72 atoms): 1,000 to 1,523 s each on 32 vCPUs (AMD EPYC).", "r²SCAN stress of the doped cell in VASP (72 atoms): 1,427 s on 16 vCPUs (Intel Xeon).", "r²SCAN stress of the undoped cell in VASP (72 atoms): 1,256 s on 16 vCPUs (AMD EPYC).", "r²SCAN bands of the doped cell in VASP (72 atoms): 708 s on 32 vCPUs (AMD EPYC).", "r²SCAN bands of the undoped cell in VASP (72 atoms): 495 s on 32 vCPUs (AMD EPYC).", "TASK bands of the doped cell in VASP (72 atoms): 1,031 s on 32 vCPUs (AMD EPYC).", "TASK bands of the undoped cell in VASP (72 atoms): 586 s on 32 vCPUs (AMD EPYC).", "LAK bands of the doped cell in VASP (72 atoms): 794 s on 32 vCPUs (Intel Xeon).", "LAK bands of the undoped cell in VASP (72 atoms): 437 s on 32 vCPUs (AMD EPYC).", "HSE06 bands of the doped cell in VASP (72 atoms): 4,000 s on 32 vCPUs (Intel Xeon).", "HSE06 bands of the undoped cell in VASP (72 atoms): 3,300 s on 32 vCPUs (AMD EPYC)."]}